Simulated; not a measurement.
{"formula": "LiAgYCl5", "space_group": "C2/c", "property": "electric field gradients and quadrupole couplings", "method": {"name": "r²SCAN+rVV10", "program": "dft", "known_error": "In our tests on 74 crystals, 83 quadrupole couplings of various elements lay typically 10% from the measured ones, and within 25% four times in five, though small ones can be far off."}, "notes": ["The gradients are for atoms at rest. Vzz is the tensor's principal value of largest size. A coupling is the size of eQVzz/h, for the isotope's tabulated quadrupole moment Q (Stone, IAEA, INDC(NDS)-0833, 2021). A site's number counts its element's sites in the structure's order.", "The remaining notes are on the crystal's structure and ground state.", "r²SCAN+rVV10 puts Cu's and Ag's filled d levels too high, so such a compound's gap is typically 1 to 2 eV too narrow, and can close."], "caution": "Some of these results are doubtful; see the notes after them.", "structure": {"cell": {"a": 7.195, "b": 12.352, "c": 9.533, "beta": 110.02}, "sites": [["Li", "4e", 0, 0.285, 0.25], ["Ag", "4e", 0, 0.5623, 0.25], ["Y", "4a", 0, 0, 0], ["Cl", "4e", 0, 0.9082, 0.25], ["Cl", "8f", 0.1551, 0.404, 0.4548], ["Cl", "8f", 0.1819, 0.173, 0.1427]], "relaxed_in": "r²SCAN+rVV10", "starting_structure": "a calculated one from the Alexandria database"}, "values": {"sites": {"Li": {"Vzz_1e21_V_per_m2": 0.044, "asymmetry": 0.24, "isotope": "7Li", "quadrupole_coupling_size_MHz": 0.043, "highest_NQR_line_MHz": 0.022}, "Ag": {"Vzz_1e21_V_per_m2": 7.08, "asymmetry": 0.47}, "Y": {"Vzz_1e21_V_per_m2": 1.94, "asymmetry": 0.77}, "Cl1": {"Vzz_1e21_V_per_m2": 5.27, "asymmetry": 0.27, "Vzz_axis": "along c", "isotope": "35Cl", "quadrupole_coupling_size_MHz": 10.4, "highest_NQR_line_MHz": 5.27}, "Cl2": {"Vzz_1e21_V_per_m2": -3.6, "asymmetry": 0.1, "Vzz_axis": "at 54° to its shortest bond (to Li)", "isotope": "35Cl", "quadrupole_coupling_size_MHz": 7.11, "highest_NQR_line_MHz": 3.56}, "Cl3": {"Vzz_1e21_V_per_m2": -5.8, "asymmetry": 0.84, "Vzz_axis": "at 65° to its shortest bond (to Li)", "isotope": "35Cl", "quadrupole_coupling_size_MHz": 11.5, "highest_NQR_line_MHz": 6.36}}}, "ground_state": {"method": "r²SCAN+rVV10", "program": "dft", "energy_above_hull_meV_per_atom": 46, "magnetic_order": "none"}, "notes_on_the_results": {"notes": ["By Löwdin's projections, Cl1's p orbital along the axis of Vzz holds 1.76 electrons, and the two across it 1.86 each on average; Cl2's p orbital along the axis of Vzz holds 1.90 electrons, and the two across it 1.84 each on average; Cl3's p orbital along the axis of Vzz holds 1.91 electrons, and the two across it 1.83 each on average. These counts move charge from anions to cations, so they compare only between sites with like neighbours, and to about 0.03 electron. In our tests an imbalance of under 0.2 electron followed the gradient poorly.", "Where the asymmetry is near 1, Vzz's sign and axis say little."]}, "run_times": {"this_property": ["r²SCAN+rVV10 single point with electric field gradients (16 atoms, 96 k-points): 11 s on 16 vCPUs (Intel Xeon).", "r²SCAN+rVV10 single point (16 atoms, 96 k-points): 11 s on 16 vCPUs (Intel Xeon).", "Together these used 5.9 vCPU-minutes."]}}